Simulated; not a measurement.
{"formula": "SrNb6O16", "space_group": "Amm2", "property": "Seebeck coefficient against doping and temperature", "of": {"carriers": "electrons"}, "method": {"name": "Boltzmann equation at a constant relaxation time, on r²SCAN's bands with spin–orbit coupling", "program": "The DFT code and BoltzTraP2 26.3.1", "known_error": "In our only tests with gaps over 1 eV in r²SCAN, on three oxides and TiCoSb, whose gaps reach 2.2 eV, it fell short of all 14 measured coefficients, typically by a third. Our checks add no k-points between the lines that a note describes, so a value can occasionally be off by several times what they show, above all where many bands cross near an edge, as in a supercell."}, "notes": ["Each mass is that of one parabolic band with as many electrons and the same conductivity or Seebeck coefficient.", "While one sign of carrier conducts, the coefficient depends on how the relaxation time changes with energy, and not on its length. The second set of values has scattering in proportion to the density of states, which in doped crystals missed measurements by more, nearly always falling short, and sometimes had the wrong sign.", "The highest power factor is sought among the dopings of 10¹⁷ to 10²¹ per cm³ that give the coefficient the carriers' own sign, and leave the Fermi level within 0.5 eV of the gap.", "Doping only moves the Fermi level in the static crystal's bands, which is crude at 10²¹ per cm³. Phonon drag and polarons are left out, and whether the crystal can be so doped or so heated isn't calculated.", "The remaining notes are on the crystal's structure and ground state.", "The gap in r²SCAN is typically 20 to 30% too narrow, by our tests."], "caution": "Some of these results are doubtful; see the notes after them.", "values": {"net_doping_per_cm3": [1e+18, 1e+19, 1e+20, 1e+21], "seebeck_coefficient_microvolt_per_K": {"300 K": [-542, -349, -184, -42], "600 K": [-648, -450, -257, -85], "900 K": [-695, -497, -301, -119]}, "seebeck_coefficient_with_scattering_by_density_of_states_microvolt_per_K": {"300 K": [-435, -242, -96, -18], "600 K": [-576, -380, -202, -55], "900 K": [-642, -444, -254, -82]}, "seebeck_coefficient_by_axis_microvolt_per_K": {"a": {"300 K": [-559, -366, -197, -40], "600 K": [-656, -458, -264, -84], "900 K": [-699, -501, -304, -118]}, "b": {"300 K": [-473, -278, -101, -77], "600 K": [-576, -378, -191, -99], "900 K": [-648, -450, -260, -120]}, "c": {"300 K": [-479, -284, -108, -81], "600 K": [-581, -384, -196, -116], "900 K": [-661, -464, -274, -145]}}, "conductivity_over_relaxation_time_1e18_per_ohm_m_s": {"300 K": [0.035, 0.35, 3.1, 25], "600 K": [0.029, 0.29, 2.8, 24], "900 K": [0.027, 0.27, 2.6, 24]}, "conductivity_over_relaxation_time_by_axis_1e18_per_ohm_m_s": {"a": {"300 K": [0.085, 0.84, 8.1, 71], "600 K": [0.077, 0.77, 7.6, 69], "900 K": [0.073, 0.73, 7.2, 67]}, "b": {"300 K": [0.012, 0.11, 0.72, 2.1], "600 K": [0.0051, 0.05, 0.42, 2.3], "900 K": [0.0035, 0.035, 0.32, 2.3]}, "c": {"300 K": [0.0097, 0.093, 0.63, 1.8], "600 K": [0.0045, 0.044, 0.37, 2.1], "900 K": [0.0032, 0.032, 0.3, 2.4]}}, "fermi_level_above_the_conduction_band_bottom_eV": {"300 K": [-0.09, -0.03, 0.05, 0.21], "600 K": [-0.25, -0.13, 0.0, 0.2], "900 K": [-0.43, -0.25, -0.07, 0.19]}, "conductivity_mass_in_electron_masses": {"300 K": [0.8, 0.81, 0.9, 1.1], "600 K": [0.97, 0.98, 1.0, 1.1], "900 K": [1.1, 1.1, 1.1, 1.2]}, "seebeck_mass_in_electron_masses": {"300 K": [1.5, 1.5, 1.8, 1.4], "600 K": [1.7, 1.7, 1.7, 1.5], "900 K": [1.6, 1.6, 1.6, 1.5]}, "highest_power_factor_over_relaxation_time_1e10_W_per_m_K2_s": {"300 K": 12, "600 K": 23, "900 K": 36}, "doping_at_that_power_factor_per_cm3": {"300 K": 2e+20, "600 K": 3e+20, "900 K": 6e+20}, "seebeck_coefficient_at_that_power_factor_microvolt_per_K": {"300 K": -145, "600 K": -165, "900 K": -160}, "gap_of_these_bands_eV": 2.19}, "structure": {"cell": {"a": 3.862, "b": 10.36, "c": 14.839}, "sites": [["Sr", "2a", 0, 0, -0.0004], ["Nb", "2b", 0.5, 0, 0.1915], ["Nb", "2b", 0.5, 0, 0.4052], ["Nb", "4e", 0.5, 0.1817, 0.8369], ["Nb", "4e", 0.5, 0.1869, 0.5837], ["O", "2a", 0, 0, 0.1748], ["O", "2a", 0, 0, 0.396], ["O", "2b", 0.5, 0, 0.5417], ["O", "2b", 0.5, 0, 0.8864], ["O", "4d", 0, 0.1716, 0.8601], ["O", "4d", 0, 0.1861, 0.5863], ["O", "4e", 0.5, 0.1242, 0.288], ["O", "4e", 0.5, 0.1277, 0.0845], ["O", "4e", 0.5, 0.1483, 0.7145], ["O", "4e", 0.5, 0.1926, 0.4452]], "relaxed_in": "r²SCAN", "starting_structure": "a calculated one from the Materials Project"}, "ground_state": {"method": "r²SCAN", "program": "dft", "energy_above_hull_meV_per_atom": 19, "magnetic_order": "none"}, "notes_on_the_results": {"notes": ["The bands have a gap of 2.19 eV, against a gap of 2.19 eV without spin–orbit coupling.", "Within 0.3 eV of their bottom, the conduction bands have minima at the zone-boundary point k = (0, 0, 1) (one valley), at the zone-boundary point k = (0, 0.5, 0.5) (2 valleys, 0.06 eV higher), at a point near k = (0, 0.23, 0.02) (2 valleys, 0.16 eV higher) and at Γ (one valley, 0.27 eV higher). Here k is in the reciprocal axes of the conventional cell. Valleys with a barrier of under 15 meV between them count as one. Where two bands cross, the interpolation can make the crossing look like a valley.", "The sums count the calculated bands' states within 1.2 eV of the band edges, with BoltzTraP2's limit on the Fermi function's argument (fd._FD_XMAX) set to 60. For the second set, our script finds the mean squared velocity at each energy in bins of 0.005 meV, on up to eight randomly shifted k-meshes.", "BoltzTraP2 interpolated the bands from 904 k-points that symmetry leaves distinct, and misses further points near the edges by about 1 meV. The crystal's lattice planes lie up to 8.5 Å apart, so each k-point near a band edge was put on a line of 16 across the zone, at right angles to those planes. As a check, the sums were repeated with lines of half as many, with other random shifts. That changes the given tables of Seebeck coefficients and conductivities by 1% or less, with a coefficient's size taken as at least 86 μV/K and at most 500.", "The values without an axis are for grains of all orientations side by side. It can conduct under 5% as well along b and along c as it does at best, so the coefficient there is of little use."]}, "run_times": {"this_property": ["r²SCAN+SOC single point with band energies, 7 runs (23 atoms, 40 k-points): from 30 s (bands at 33 k-points) to 11 min (bands at 157 k-points) on 16 vCPUs, summing to 28 min.", "BoltzTraP2, band interpolation and Boltzmann transport, 2 runs (23 atoms, 36 bands): 57 s (416 irreducible k-points) and 66 s (904 irreducible k-points) on 4 vCPUs (AMD EPYC).", "BoltzTraP2, band interpolation and search for valleys (23 atoms, 36 bands, 279 irreducible k-points): 3 s on 4 vCPUs (AMD EPYC).", "Together these used 7.6 vCPU-hours."]}}